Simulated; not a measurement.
{"formula": "MgTi3V5O16", "space_group": "P1", "property": "magnetic ground state among collinear orders", "method": {"name": "r²SCAN+U (U = 1.4 eV on Ti and 1 eV on V)", "program": "dft", "known_error": "On oxides and halides with a U in our tests, it told rightly whether a magnet has a net moment or is an antiferromagnet in 158 of 184, missed measured ordered moments by 0.3 μB on average, and gave an order to 10 of 11 that really have none. Its competing phases and elements may have used any of our builds. Put on one zero, their energies agreed within 0.13 meV per atom in nine of ten, but about one magnetic run in fifty ended in another state."}, "notes": ["The moments are spins alone, and a site's is that within a sphere whose radius is about 0.4 of its atom's shortest bond.", "A label such as Ti1 counts that element's sites, in the structure's order.", "In our tests on oxides, the gap in r²SCAN with a U missed measured ones by 0.5 eV on average, and was about as often too wide as too narrow."], "caution": "Some of these results are doubtful; see the notes after them.", "values": {"magnetic_order": "ferrimagnetic", "kind_of_order_is_decided_in_this_method": false, "net_moment_μB_per_formula_unit": 5.0, "magnetisation_T": 0.21, "site_moments_μB": {"Ti1": 0.04, "V1": -0.68, "V2": 0.82, "V3": 1.47, "V4": 0.87, "V5": 1.43, "O1": -0.06, "O3": 0.07, "O9": -0.07, "O10": -0.04, "O16": -0.06}, "list_of_orders": [{"order": "the ground state's order (spins opposed in none of the V2–V4 pairs at 2.85 Å, all of the V1–V5 pairs at 2.86 Å, none of the V3–V4 pairs at 3.17 Å, none of the V4–V5 pairs at 3.44 Å and all of the V1–V3 pairs at 3.52 Å)", "energy_meV_per_magnetic_atom": -1.2}, {"order": "spins opposed in none of the V2–V4 pairs at 2.85 Å, all of the V1–V5 pairs at 2.86 Å, none of the V3–V4 pairs at 3.17 Å, none of the V4–V5 pairs at 3.44 Å and none of the V1–V3 pairs at 3.52 Å", "energy_meV_per_magnetic_atom": -0.6}, {"order": "spins opposed in none of the V2–V4 pairs at 2.85 Å, none of the V1–V5 pairs at 2.86 Å, none of the V3–V4 pairs at 3.17 Å, none of the V4–V5 pairs at 3.44 Å and all of the V1–V3 pairs at 3.52 Å", "energy_meV_per_magnetic_atom": -0.2}, {"order": "parallel spins", "energy_meV_per_magnetic_atom": 0}, {"order": "spins opposed in all of the V2–V4 pairs at 2.85 Å, all of the V1–V5 pairs at 2.86 Å, none of the V3–V4 pairs at 3.17 Å, all of the V4–V5 pairs at 3.44 Å and all of the V1–V3 pairs at 3.52 Å", "energy_meV_per_magnetic_atom": 13.8}]}, "structure": {"cell": {"a": 5.819, "b": 5.854, "c": 9.237, "alpha": 89.2, "beta": 89.3, "gamma": 60.5}, "sites": [["Mg", "1a", 0.0023, 0.0017, -0.0005], ["Ti", "1a", 0.3399, 0.3487, 0.2137], ["Ti", "1a", 0.5349, 0.0397, 0.7367], ["Ti", "1a", 1.0037, 0.4954, 0.7481], ["V", "1a", 0.0767, 0.9558, 0.7007], ["V", "1a", 0.3594, 0.8415, 0.2593], ["V", "1a", 0.52, 0.5266, 0.9633], ["V", "1a", 0.8398, 0.3532, 0.2577], ["V", "1a", 0.8498, 0.8371, 0.4601], ["O", "1a", 0.0004, 0.5057, 0.3424], ["O", "1a", 0.1661, 0.1621, 0.1355], ["O", "1a", 0.1726, 0.6869, 0.6001], ["O", "1a", 0.2027, 0.185, 0.6336], ["O", "1a", 0.2076, 0.6638, 0.1083], ["O", "1a", 0.3518, 0.8563, 0.8482], ["O", "1a", 0.3628, 0.352, 0.8448], ["O", "1a", 0.4931, 0.4959, 0.3425], ["O", "1a", 0.502, 0.0022, 0.3454], ["O", "1a", 0.6469, 0.6488, 0.1236], ["O", "1a", 0.6611, 0.2129, 0.1079], ["O", "1a", 0.721, 0.6983, 0.622], ["O", "1a", 0.7316, 0.1244, 0.6041], ["O", "1a", 0.8707, 0.3246, 0.8562], ["O", "1a", 0.8839, 0.8464, 0.8416], ["O", "1a", 0.9987, 0.0047, 0.3419]], "relaxed_in": "r²SCAN+U (U = 1.4 eV on Ti and 1 eV on V)", "starting_structure": "a calculated one from the Alexandria database"}, "ground_state": {"method": "r²SCAN+U", "program": "dft", "energy_above_hull_meV_per_atom": 95}, "notes_on_the_results": {"notes": ["By their coarse meshes of k-points, the list's energies can be several meV off.", "The magnetic order is undecided, since the lowest states are too close to rank with confidence. One of them has opposed spins and no net moment, and the values are for another. Spins are opposed in all of the V1–V5 pairs at 2.86 Å and in none of the V2–V4 pairs at 3.03 Å.", "This is the lowest state found from 47 collinear starts. The list's distances and energies, per V, are from rougher runs with fewer k-points, on the structure relaxed from parallel spins. With the two compared states relaxed and with the full k-points, this state lies 1.6 meV per V below parallel spins. In the rougher runs, an opposed order at −0.2 meV per V has a gap in r²SCAN+U that is 0.12 eV wider than parallel spins'. The list leaves out further states, from +3.5 up.", "The electrons with a U may settle in several states, and this is the lowest that a search found in this cell."]}}